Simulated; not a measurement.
{"formula": "C4H8CdCl2N8", "space_group": "P2_1/c", "property": "spin–orbit splittings at the band edges", "method": {"name": "r²SCAN with spin–orbit coupling", "program": "dft", "known_error": "In our tests on 11 semiconductors with no atom heavier than tellurium, r²SCAN's split-off energies were typically 5% under the measured ones (in Carrier and Wei, arXiv:cond-mat/0403409), while its gaps are usually too narrow, and its spin splittings have had only one test against measurement (Sakano et al., arXiv:1205.3005)."}, "notes": ["The bands, and so the gap, were made self-consistent with spin–orbit coupling, with no atom moved.", "The crystal has an inversion, which with time reversal keeps every level twofold, so no band's spins are split.", "Coordinates of k are in the reciprocal axes of the conventional cell.", "The remaining notes are on the crystal's structure and ground state.", "The gap in r²SCAN+rVV10 is typically 20 to 30% too narrow, by our tests."], "values": {"r²SCAN_gap_without_the_coupling_eV": 4.42, "r²SCAN_gap_with_the_coupling_eV": 4.42, "valence_top_at": "zone-boundary point k = (0.5, 0, 0)", "conduction_bottom_at": "Γ", "valence_spin_splitting_meV": 0, "valence_spin_splitting_coefficient_α_eV_Å": 0, "conduction_spin_splitting_meV": 0, "conduction_spin_splitting_coefficient_α_eV_Å": 0}, "structure": {"cell": {"a": 3.719, "b": 8.299, "c": 17.045, "beta": 100.04}, "sites": [["Cd", "2a", 0, 0, 0], ["C", "4e", 0.0055, -0.0156, 0.1921], ["C", "4e", 0.1967, 0.015, 0.6875], ["N", "4e", 0.0484, 0.5577, 0.2448], ["N", "4e", 0.0828, 0.567, 0.6329], ["N", "4e", 0.2319, 0.5729, 0.1242], ["N", "4e", 0.3088, 0.1674, 0.6929], ["H", "4e", 0.1769, 0.6928, 0.1237], ["H", "4e", 0.2251, 0.2406, 0.7339], ["H", "4e", 0.3491, 0.5266, 0.0801], ["H", "4e", 0.3931, 0.2199, 0.6453], ["Cl", "4e", 0.4782, 0.7221, 0.4754]], "relaxed_in": "r²SCAN+rVV10", "starting_structure": "a measured one from the Crystallography Open Database"}, "ground_state": {"method": "r²SCAN+rVV10", "program": "dft", "energy_above_hull_meV_per_atom": 93, "magnetic_order": "none"}, "notes_on_the_results": {"notes": ["Without the coupling, neither edge is a threefold level that lies clear of the other bands, so no split-off energy is given."]}, "run_times": {"this_property": ["r²SCAN single point (46 atoms, 20 k-points): 16 s on 4 vCPUs (AMD EPYC).", "r²SCAN single point (46 atoms, 80 k-points): 19 s on 16 vCPUs (AMD EPYC).", "r²SCAN single point with band energies, 2 runs (46 atoms, 20 k-points): 15 s (bands at 20 k-points) and 22 s (bands at 63 k-points) on 16 vCPUs (AMD EPYC).", "r²SCAN+SOC single point with band energies (46 atoms, 20 k-points, with a search for the band edges over many further k-points): 25 s on 16 vCPUs (AMD EPYC).", "Together these used 23 vCPU-minutes."]}}